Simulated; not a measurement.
{"formula": "ZnP4", "space_group": "P4_12_12", "property": "self-trapping of a carrier as a small polaron", "of": {"carrier": "hole"}, "method": {"name": "r²SCAN supercell at one k-point, searched from several distortions in PBEsol, with the carrier's self-interaction avoided by taking its energy from an orbital of the distorted, neutral cell and its forces from a run with a twentieth of it", "program": "VASP 6.6.1, with our DFT code for the permittivities", "known_error": "In 34 cases in oxides and halides, of which only three were free holes, it agreed with measurement on whether a carrier traps itself."}, "notes": ["A starting distortion around a single atom was calculated for P and Zn. The valence-band top is mixed with Zn's 3d levels, which r²SCAN puts too high. That favours a free hole, so a hole that would trap itself may have been missed.", "The remaining notes are on the crystal's structure and ground state.", "The gap in r²SCAN is typically 20 to 30% too narrow, by our tests."], "structure": {"cell": {"a": 5.021, "c": 14.531}, "sites": [["Zn", "4a", 0.1969, 0.1969, 0], ["P", "8b", 0.0122, 0.8988, 0.1251], ["P", "8b", 0.0748, 0.6813, 0.799]], "relaxed_in": "r²SCAN", "starting_structure": "a calculated one from the Materials Project"}, "values": {"trapping_energy_eV": 0.0}, "ground_state": {"method": "r²SCAN", "program": "our DFT code", "energy_above_hull_meV_per_atom": 49, "magnetic_order": "none"}, "notes_on_the_results": {"notes": ["The supercell has 80 atoms, and its images lie 10.0 Å apart. In that cell, at one mean-value k-point, away from Γ, VASP relaxed seven starting distortions with PBEsol, in which none bound the hole, and then the likeliest of them with r²SCAN. In r²SCAN, at that k-point, the undistorted cell's highest filled orbital is 82% on P and 18% on Zn, counting only what lies within spheres about the atoms.", "No self-trapped hole was found. From the likeliest starting structure it spread too far to count as localised in both functionals, even when the forces that it exerts on the atoms were artificially increased. So the trapping energy is given as 0. A large polaron, wider than the cell, isn't ruled out."]}, "run_times": {"this_property": ["Our DFT code, r²SCAN single point (20 atoms, 32 k-points): 12 s on 4 vCPUs (AMD EPYC).", "Our DFT code, r²SCAN DFPT Γ-point phonons, permittivity and Born charges with their ground state (20 atoms, 72 k-points, further k-points of its own for the field's response): 92 s on 16 vCPUs (AMD EPYC).", "Our DFT code, r²SCAN DFPT Γ-point phonons with their ground state (20 atoms, 256 k-points): 2.6 min on 16 vCPUs (AMD EPYC)."]}}